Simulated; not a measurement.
{"formula": "Pd7Pt3", "space_group": "C2/m", "property": "Bader charges", "method": {"name": "r²SCAN, with Bader's analysis of the density", "program": "our DFT code", "known_error": "In our tests on over 100 crystals, our DFT code's and VASP's mean charges of an element differed by 0.01 e in the median, and by about 0.3 e at most, in perchlorates, where our DFT code's match a calculation with all the electrons."}, "notes": ["Sites are numbered by element in the order of the structure's list, and are given only where an element's atoms differ by 0.05 e or more.", "A Bader charge is not an oxidation state: in a salt it's usually smaller, and in an alloy it also counts how the atoms share the space.", "Our own script averages the atoms' charges, and gives any maximum of the density on a bond between two like atoms of a non-metal or metalloid to those atoms.", "Electrons between the atoms, as in an electride, count as an atom's unless the density has a maximum there.", "The values leave out spin–orbit coupling.", "The remaining notes are on the crystal's structure and ground state.", "The magnetic orders were compared without spin–orbit coupling, which is strong on Pt, and can change which is lowest."], "caution": "The crystal's structure or ground state is in some doubt; see the notes after the results.", "values": {"mean_charges_e": {"Pd": 0.08, "Pt": -0.19}, "charges_of_unlike_sites_e": {"Pt1": -0.22, "Pt2": -0.17}, "mean_basin_volumes_Å3": {"Pd": 14.3, "Pt": 16.7}}, "structure": {"cell": {"a": 14.141, "b": 3.906, "c": 5.552, "beta": 101.36}, "sites": [["Pd", "2a", 0, 0, 0], ["Pd", "4i", 0.1997, 0, 0.5994], ["Pd", "4i", 0.3995, 0, 0.7009], ["Pd", "4i", 0.4004, 0, 0.2014], ["Pt", "2c", 0, 0, 0.5], ["Pt", "4i", 0.1999, 0, 0.0982]], "relaxed_in": "r²SCAN", "starting_structure": "a calculated one from the Alexandria database"}, "ground_state": {"method": "r²SCAN", "program": "our DFT code", "energy_above_hull_meV_per_atom": 7, "magnetic_order": "ferromagnetic"}, "notes_on_the_results": {"notes": ["The remaining notes are on the crystal's structure and ground state.", "DFT often gives a metal weak moments that the real one lacks, so this one's may not be real.", "Spin–orbit coupling takes the ground state's largest spin moment from 0.41 to 0.21 μB."]}, "run_times": {"this_property": ["Our DFT code, r²SCAN single point with Bader charges (10 atoms, 648 k-points, spin-polarised): 57 s on 16 vCPUs (AMD EPYC)."]}}